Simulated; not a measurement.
{"reaction": "MnCp(C2H4)(CO)2 → MnCp(C2H4)(CO) + CO", "what": "Loss of CO from dicarbonyl(cyclopentadienyl)(ethylene)manganese as a neutral molecule, in the gas", "ligands": {"Cp": "cyclopentadienyl", "C2H4": "ethylene", "CO": "carbonyl"}, "about": "Each species is calculated as one uncharged molecule in vacuum, in its lowest form found, whatever its form in a real solid, liquid or vapour. Molecules are chosen to fill series, and some have never been made.", "series": ["Loss of CO from MnCp(CO)2Z (Z neutral) as a neutral molecule, in the gas"], "method": {"program": "The DFT code, in Gaussian basis sets, with all electrons and scalar relativity (X2C).", "structures": "Shapes, conformers and spins were searched with the learned potential OrbMol-v2. The lowest few of each spin were then relaxed in PBE0-D3(BJ), which also gave the harmonic vibrations. That used x2c-TZVPPall on C and H, and the energies' basis on other atoms.", "energies": "Single points on those structures, each with a search for lower electronic states, in x2c-TZVPPall (quadruple zeta from K on) with added diffuse functions, and with no counterpoise correction. Open shells are unrestricted, and so is a singlet where that lowers it. Each species has the spin that is lowest in ωB97M-V, which is the main method. ωB97M(2) is a double hybrid. Its second-order term can fail badly for a partly filled d shell, above all in the first row.", "CCSD(T)": "On restricted Hartree–Fock orbitals, in x2c-TZVPPall, plus MP2's change on going to x2c-QZVPPall with added diffuse functions. Hf to Hg instead have cc-pwCVTZ-PP and cc-pwCVQZ-PP, with core potentials. The valence is correlated, with any shells just under it, and the rest is frozen. It isn't extrapolated to a complete basis.", "thermal_terms": "An ideal gas at 1 bar, of rigid rotors with PBE0-D3(BJ)'s unscaled harmonic vibrations. The entropy of modes under about 100 cm⁻¹ is damped by Grimme's formula. Only one conformer counts, so entropies and free energies of floppy molecules are rough. All the methods share these terms, and the spin–orbit shift.", "charges_and_bond_orders": "Intrinsic charges and spin populations come from the DFT code's own form of intrinsic atomic orbitals, and bond orders are Wiberg–Mayer indices in similar orbitals.", "spin_orbit_coupling": "Only degenerate radicals' first-order lowering is counted, from their PBE0 orbitals, or for a free atom from the DFT code's built-in PBE atom."}, "check_against_measurements": "On 25 measured binding enthalpies of neutral ligands (mostly CO on transition metals, and amines and ethers on group 13), ωB97M-V is off by a mean of 13 kJ/mol (12%), and misses the marks that were set beforehand. Its changes between like molecules are 52% off, and 23 of the 27 clear ones have the right sign. The other methods' mean errors are PBE0-D3(BJ) 14% (a miss), r²SCAN-D4 17% (a miss), ωB97M(2) 27% (a miss), CCSD(T) 9.9% on 18. CCSD(T)'s leaves out 2 cases with a free Cu atom or opposed spins, withheld by a rule made after this check showed that such values can be far off.", "check_of_the_search": "Of 139 random reactions that were searched again, with 2.5 times the effort and other random starts, 0 of 263 species and 2 of 32 saddles came out over 4 kJ/mol lower. The largest fall in a barrier was 41 kJ/mol (13%). The reaction enthalpies moved by a mean of 0.1 kJ/mol (0.04%). That leaves out 1 whose repeat hadn't ended.", "doubts": ["Some of these results are doubtful; see the notes after them."], "products_less_reactants": {"enthalpy_at_298_K_kJ_per_mol": {"ωB97M-V": 129.0, "PBE0-D3(BJ)": 143.7, "r²SCAN-D4": 186.7, "ωB97M(2)": 268.3, "CCSD(T)": 170.4}, "agreement": "The 5 values agree on its sign. They span 139 kJ/mol, or 108% of ωB97M-V's.", "its_parts_kJ_per_mol": {"ωB97M-V electronic energy": 141.1, "spin–orbit shift": 0.0, "PBE0-D3(BJ) zero-point energy": -17.4, "heating to 298 K": 5.3}, "PBE0-D3(BJ)_entropy_at_298_K_J_per_mol_K": 181, "ωB97M-V_Gibbs_energy_at_1_bar_kJ_per_mol": {"298 K": 75, "500 K": 38, "700 K": 2}, "D3(BJ)_dispersion's_part_of_PBE0's_value_kJ_per_mol": 14.2}, "the_broken_bond_in_PBE0-D3(BJ)": {"ligand": "CO", "distances_Å": {"Mn–C": 1.763}, "bond_order": 1.02, "relaxed_force_constant_N_per_m": 347, "ligand's_intrinsic_charge_e": -0.11, "ligand's_Bader_charge_e": -0.25, "electronic_energy_to_part_the_unrelaxed_fragments_kJ_per_mol": 214, "their_relaxation_afterwards_kJ_per_mol": {"the rest": -55, "the ligand": -3}}, "ceilings_on_the_rate": {"method": "A rough ceiling, as no path was searched: the equilibrium constant, times the rate at which the two products would rejoin if every collision of hard spheres 5 Å across did so, and at most kT/h. A barrier to rejoining, a change of spin or the need to line up makes the real rate lower, perhaps by powers of ten. It's the forward rate alone, in the high-pressure limit, so a small molecule at a reactor's pressure can be far slower, and a surface far faster. The rates aren't checked against measurements, and an error of 10 kJ/mol changes one 8-fold at 300 °C. The methods share their entropies, whose error can be tenfold too, and isn't in the spread.", "200 °C": {"log10_of_the_rate_per_s": {"ωB97M-V": 5.1, "PBE0-D3(BJ)": 3.5, "r²SCAN-D4": -1.2, "ωB97M(2)": -10.2, "CCSD(T)": 0.6}, "spread_across_methods_in_powers_of_ten": 15.4, "in_ωB97M-V": {"set_by": "the products' parting", "ΔH_kJ_per_mol": 129, "log10_of_the_prefactor_of_exp(−ΔH/RT)_per_s": 19.4}}, "300 °C": {"log10_of_the_rate_per_s": {"ωB97M-V": 7.6, "PBE0-D3(BJ)": 6.2, "r²SCAN-D4": 2.3, "ωB97M(2)": -5.1, "CCSD(T)": 3.8}, "spread_across_methods_in_powers_of_ten": 12.7, "in_ωB97M-V": {"set_by": "the products' parting", "ΔH_kJ_per_mol": 129, "log10_of_the_prefactor_of_exp(−ΔH/RT)_per_s": 19.3}}, "400 °C": {"log10_of_the_rate_per_s": {"ωB97M-V": 9.3, "PBE0-D3(BJ)": 8.2, "r²SCAN-D4": 4.8, "ωB97M(2)": -1.5, "CCSD(T)": 6.1}, "spread_across_methods_in_powers_of_ten": 10.8, "in_ωB97M-V": {"set_by": "the products' parting", "ΔH_kJ_per_mol": 128, "log10_of_the_prefactor_of_exp(−ΔH/RT)_per_s": 19.3}}}, "species": [{"species": "MnCp(C2H4)(CO)2", "name": "dicarbonyl(cyclopentadienyl)(ethylene)manganese", "formula": "C9H9MnO2", "spin": "singlet", "spins_tried": ["singlet", "triplet", "quintet"], "starts_relaxed": {"by the learned potential": 44, "by DFT, until clearly higher": 3}, "in_PBE0-D3(BJ)": {"bonds_to_the_centre": [{"ligand": "Cp", "count": 1, "binds": "by 5 of its 5 possible donor atoms", "distances_Å": {"Mn–C": [2.11, 2.127, 2.127, 2.16, 2.16]}, "sum_of_those_bonds'_orders": 1.3, "ligand's_intrinsic_charge_e": -0.28}, {"ligand": "C2H4", "count": 1, "binds": "by 2 of its 2 possible donor atoms", "distances_Å": {"Mn–C": [2.119, 2.119]}, "sum_of_those_bonds'_orders": 0.91, "ligand's_intrinsic_charge_e": -0.15}, {"ligand": "CO", "count": 2, "distances_Å": {"Mn–C": 1.763}, "bond_order": 1.02, "relaxed_force_constant_N_per_m": 347, "ligand's_intrinsic_charge_e": -0.11}], "angles_degrees": {"C–Mn–C": [90], "C–Mn–C2H4": [94], "C–Mn–Cp": [122], "C2H4–Mn–Cp": [126]}, "centre's_charge_e": {"intrinsic": 0.65, "Bader": 0.95}, "dipole_moment_D": 2.88, "highest_filled_level_eV": -6.57, "orbital_gap_eV": 6.24, "zero_point_energy_kJ_per_mol": 416.3, "entropy_at_298_K_J_per_mol_K": 434, "strongest_harmonic_infrared_bands_[cm⁻¹,km/mol]": [[614, 74], [643, 75], [686, 56], [2040, 930], [2085, 919]], "atoms_Å": "Mn 0.000 0.000 0.000; C -1.976 0.267 -0.830; C -1.804 1.084 0.309; C -1.540 0.244 1.423; C -1.551 -1.097 0.956; C -1.820 -1.081 -0.430; H -2.184 0.614 -1.829; H -1.861 2.161 0.329; H -1.369 0.565 2.437; H -1.382 -1.977 1.557; H -1.887 -1.946 -1.070; C 1.005 -1.073 -1.526; C 0.846 0.252 -1.927; H 1.988 -1.439 -1.259; H 0.335 -1.839 -1.896; H 0.052 0.525 -2.610; H 1.708 0.907 -1.968; C 0.895 1.495 0.267; O 1.440 2.487 0.460; C 1.172 -0.880 0.980; O 1.899 -1.466 1.647"}}, {"species": "MnCp(C2H4)(CO)", "name": "carbonyl(cyclopentadienyl)(ethylene)manganese", "formula": "C8H9MnO", "spin": "triplet", "⟨S²⟩_in_ωB97M-V": 2.096, "spins_tried": ["singlet", "triplet", "quintet"], "electronic_energies_of_other_low_spins_over_this_one_kJ_per_mol": {"quintet": {"ωB97M-V": 28.8, "PBE0-D3(BJ)": 30.2, "r²SCAN-D4": 70.8, "ωB97M(2)": 134.3}, "broken-symmetry singlet (a mixture of spins, with ⟨S²⟩ = 0.81 in ωB97M-V)": {"ωB97M-V": 34.6, "PBE0-D3(BJ)": 35.7, "r²SCAN-D4": 17.1, "ωB97M(2)": 4.6}}, "starts_relaxed": {"by the learned potential": 102, "by DFT, until clearly higher": 7}, "in_PBE0-D3(BJ)": {"bonds_to_the_centre": [{"ligand": "Cp", "count": 1, "binds": "by 5 of its 5 possible donor atoms", "distances_Å": {"Mn–C": [2.168, 2.168, 2.202, 2.213, 2.214]}, "sum_of_those_bonds'_orders": 1.08, "ligand's_intrinsic_charge_e": -0.45}, {"ligand": "C2H4", "count": 1, "binds": "by 2 of its 2 possible donor atoms", "distances_Å": {"Mn–C": [2.077, 2.125]}, "sum_of_those_bonds'_orders": 0.9, "ligand's_intrinsic_charge_e": -0.22}, {"ligand": "CO", "count": 1, "distances_Å": {"Mn–C": 1.775}, "bond_order": 1.09, "relaxed_force_constant_N_per_m": 336, "ligand's_intrinsic_charge_e": -0.21}], "angles_degrees": {"C–Mn–C2H4": [97], "C–Mn–Cp": [122], "C2H4–Mn–Cp": [140]}, "centre's_charge_e": {"intrinsic": 0.89, "Bader": 1.0}, "centre's_intrinsic_spin_population": 2.37, "dipole_moment_D": 2.26, "highest_filled_level_eV": -5.28, "orbital_gap_eV": 4.27, "zero_point_energy_kJ_per_mol": 385.5, "entropy_at_298_K_J_per_mol_K": 418, "strongest_harmonic_infrared_bands_[cm⁻¹,km/mol]": [[577, 31], [617, 27], [817, 78], [1260, 44], [2022, 1148]], "atoms_Å": "Mn 0.000 0.000 0.000; C 0.666 -1.498 1.470; C 0.374 -2.168 0.255; C 1.210 -1.638 -0.745; C 2.062 -0.657 -0.132; C 1.736 -0.599 1.235; H 0.189 -1.677 2.420; H -0.395 -2.911 0.113; H 1.235 -1.931 -1.782; H 2.831 -0.093 -0.634; H 2.182 0.057 1.967; C -1.522 0.500 1.323; C -1.657 1.315 0.202; H -2.173 -0.357 1.456; H -1.085 0.892 2.234; H -1.325 2.346 0.227; H -2.408 1.101 -0.549; C 0.060 0.901 -1.528; O 0.131 1.466 -2.531"}}, {"species": "CO", "name": "carbon monoxide", "formula": "CO", "smiles": "[C-]#[O+]", "spin": "singlet"}], "notes_on_the_results": {"doubts": ["ωB97M-V's reaction energy is 41 kJ/mol below CCSD(T)'s 182 (both electronic), so the main value is unsure.", "The reaction energy by ωB97M(2) lies 82 kJ/mol outside the range of ωB97M-V, PBE0-D3(BJ) and r²SCAN-D4. Either side may be wrong, as where one determinant describes a species badly."]}, "run_times": ["search over shapes, conformers and spins, with the learned potential OrbMol-v2, 3 runs (2 to 21 atoms): 11 to 229 s each on 4 vCPUs (Intel Xeon).", "PBE0-D3(BJ) relaxations and vibrations, in the DFT code, 2 runs (19 to 21 atoms): 1,394 to 3,762 s each on 8 vCPUs (AMD EPYC).", "single points in four functionals, with PBE0's charges and bond orders, in the DFT code, 4 runs (19 to 21 atoms): 462 to 847 s each on 8 vCPUs (AMD EPYC).", "PBE0-D3(BJ) relaxations and vibrations, in the DFT code (2 atoms): 6 s on 4 vCPUs (AMD EPYC).", "single points in four functionals, with PBE0's charges and bond orders, in the DFT code (2 atoms): 9 s on 4 vCPUs (AMD EPYC).", "CCSD(T) in a triple-zeta basis, and MP2 in a quadruple-zeta one, in the DFT code, 2 runs (19 to 21 atoms): 39 to 114 s each on one H200.", "CCSD(T) in a triple-zeta basis, and MP2 in a quadruple-zeta one, in the DFT code (2 atoms): 3 s on 4 vCPUs (AMD EPYC).", "PBE0-D3(BJ) single points of the two unrelaxed fragments, in the DFT code (19 atoms): 33 s on 8 vCPUs (AMD EPYC)."]}